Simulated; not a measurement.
{"material": "amorphous SiO₂/largely crystalline HfO₂ with an oxide layer of 50% Ho and 50% W", "family": "dipole layers between amorphous silica and largely crystalline hafnia", "design": {"dopant": "W", "codopant": "Ho", "share": 50}, "added_cations_1e14_per_cm2": {"Ho": 3.63, "W": 3.63}, "method": "Learned potentials made this structure. NEP89 quenched the two films, and PET-MAD relaxed them, and then, with every mass set to 25 u, melted the middle of the stack at 5000 K, held it at 3200 K for 4.5 ps, cooled it to 1400 K in 9 ps and then to 100 K, and relaxed it. r²SCAN in our DFT code at 500 eV (PAW, Γ point, dipole correction) then relaxed it for up to 12 steps, towards 0.12 eV/Å. Atoms tagged 0 stayed where the potentials put them, and those tagged 2 moved as one body. The undoped stacks' and crystalline oxides' values were calculated beforehand in our DFT code, with the same PAW files. A threshold shift is the vacuum step of a blank, which is the same stack with a layer of HfO₂, less this stack's. The learned potential is poor for open 4f shells, so it melted Y in place of Ho, and only the DFT relaxation tells the two apart. There Ho is trivalent, with its 4f electrons held in the core, so their levels are left out of the gap.", "check_against_measurements": "This method missed its check: for six elements, differences between mean shifts were 0.32 V off, where 0.25 was allowed and predicting no change gives 0.44. That supports a large change's direction, and not its size. The other quantities are unchecked. No measured shift was compared for Ho. No measured shift was compared for W.", "limits": "There is no silicon channel, gate metal or fixed charge, and the layer was put at the interface by hand. The potentials have no explicit long-range electrostatics. PET-MAD's energies favour large dipoles more than r²SCAN's do, so it probably exaggerates differences between layers. The slab's free faces can set its gap. The melt's height is fixed by an assumed volume for each oxide, which the added thickness mostly repeats.", "note": "This is one small glass. Its step scatters from glass to glass by 0.6 to 1.2 V, depending on the layer, so only the mean of many is a prediction. A state's shares are as our DFT code divides it among the atoms, and another division would give other shares.", "caution": "Some of these results are doubtful; see the notes after them.", "zero_of_the_shifts": "The blank only adds HfO₂ to HfO₂, which should shift nothing, yet its vacuum step lies 0.26 ± 0.05 V from that of the stack with no layer, for an unknown cause. So the zero of these shifts is unsure by about that much, and those from the blank were mostly more negative than the measured ones. This layer's mean shift is negative from the blank and positive from the stack with no layer, so the calculation doesn't show which way it moves a threshold.", "threshold_shift_of_all_cells_V": {"mean": -0.226, "standard_error": 0.082, "cells": 126, "mean_from_the_stack_with_no_layer": 0.037}, "r2SCAN": {"vacuum_step_hafnia_less_silica_eV": -0.537, "slab_gap_eV": 3.113, "highest_filled_state_shares": {"O": 0.95, "Si": 0.0, "Hf": 0.05, "Ho": 0.0, "W": 0.0}, "lowest_empty_state_shares": {"O": 0.41, "Si": 0.01, "Hf": 0.02, "Ho": 0.02, "W": 0.55}, "threshold_shift_V": -0.852, "largest_force_left_eV_per_angstrom": 0.104, "dopants": {"Ho": {"effective_coordination_number": 5.36, "oxygen_bond_angstrom": 2.236, "share_of_its_oxygens_on_Si": 0.35, "share_of_its_oxygens_on_Hf": 0.47}, "W": {"effective_coordination_number": 4.18, "oxygen_bond_angstrom": 1.816, "share_of_its_oxygens_on_Si": 0.22, "share_of_its_oxygens_on_Hf": 0.39}}, "Si_O_Si_bridges": 43, "oxygens_on_one_Si": 10, "O_O_bonds": 0}, "structure_from_the_learned_potentials": {"cell_angstrom": [10.5, 10.5, 30.0], "elements": "O O O Si O O Si Si O O O O O O Si O O Si Si O O O Si O O Si Si Si Si O O O Si Si O O O O O O O O O Si O Si O O O O O O Si Si Si O Si O Si O Si O O Si O Si Si O O O O O O O Hf O O O Hf O O O Hf O O O O Hf Hf Hf O Hf Hf Hf O Hf Hf O Hf O Hf Hf O O O Hf Hf O O O O O Hf O O O Hf O O O Hf Hf O Hf O Hf Hf O O O O O O O O O Hf O O O O O O O O Ho O Ho W O O O W O O O O O O Ho O O W O Ho W O O O O", "tags": "00101011101100111000011000001111010101111000110011001100011111110000110021212221121112122211212111211121221221111212221222212111111222112222121211111111111111111111111111", "positions_angstrom": [[1.993, 1.491, 8.919], [4.124, 2.274, 7.522], [9.256, 8.455, 15.325], [9.264, 4.665, 5.997], [0.477, 9.893, 12.314], [5.684, 2.677, 5.49], [4.982, 9.131, 9.358], [3.452, 4.906, 10.784], [8.125, 0.813, 10.276], [8.797, 4.752, 7.552], [8.797, 8.803, 10.15], [0.558, 5.56, 9.325], [2.145, 7.383, 7.982], [10.11, 0.345, 8.674], [8.202, 7.787, 14.308], [9.338, 6.237, 11.024], [3.381, 3.646, 9.759], [0.971, 0.713, 7.911], [4.201, 2.12, 5.916], [4.209, 0.537, 5.554], [8.827, 8.846, 6.007], [6.187, 2.008, 11.609], [8.741, 10.196, 9.272], [0.707, 1.694, 6.628], [6.186, 9.282, 5.986], [2.077, 8.446, 6.749], [9.853, 7.606, 6.317], [4.667, 9.713, 6.375], [6.865, 0.561, 11.259], [6.988, 7.0, 10.948], [8.074, 6.196, 14.675], [6.719, 4.98, 9.007], [0.854, 7.152, 8.946], [6.307, 2.912, 12.977], [7.365, 2.613, 7.621], [5.042, 2.505, 13.898], [4.688, 10.034, 7.963], [3.568, 8.942, 10.135], [4.992, 5.39, 10.838], [1.052, 8.129, 10.213], [9.855, 1.208, 13.864], [10.065, 7.369, 7.943], [2.804, 2.816, 5.343], [7.881, 3.848, 8.539], [5.897, 9.998, 10.455], [8.281, 0.866, 13.939], [1.689, 9.894, 7.354], [1.978, 3.761, 7.62], [6.756, 4.43, 12.947], [8.638, 8.007, 12.75], [3.549, 8.567, 6.074], [7.71, 10.076, 8.01], [1.324, 3.658, 12.607], [9.98, 4.918, 10.337], [2.926, 2.761, 8.489], [8.186, 3.61, 5.324], [1.425, 3.113, 6.234], [5.483, 7.56, 9.07], [8.463, 7.587, 11.204], [8.016, 0.27, 15.43], [6.052, 6.202, 9.902], [4.143, 4.169, 15.951], [7.487, 0.078, 12.725], [2.565, 7.874, 10.793], [9.304, 6.249, 5.581], [7.235, 2.443, 5.999], [7.643, 9.903, 6.4], [7.726, 0.898, 5.708], [8.903, 3.776, 9.814], [0.131, 4.141, 11.59], [0.268, 4.088, 5.664], [0.856, 7.983, 5.766], [8.247, 4.817, 24.623], [9.351, 8.122, 20.92], [1.703, 3.064, 24.247], [3.72, 9.369, 15.697], [8.245, 1.318, 24.619], [0.231, 10.065, 22.862], [9.618, 8.314, 23.148], [7.636, 2.369, 13.856], [7.267, 2.111, 17.749], [0.229, 3.066, 22.86], [9.837, 10.026, 16.387], [0.899, 8.995, 17.381], [9.251, 9.946, 18.37], [2.954, 10.072, 22.664], [3.817, 8.384, 20.867], [1.704, 10.065, 24.249], [1.704, 6.564, 24.243], [6.954, 6.565, 24.251], [5.194, 1.354, 16.401], [3.218, 3.081, 20.442], [4.37, 8.317, 23.146], [2.784, 10.217, 20.543], [2.998, 8.317, 24.616], [5.556, 1.434, 18.877], [8.151, 6.596, 20.514], [9.309, 6.567, 18.789], [6.95, 3.064, 24.248], [6.01, 10.035, 18.386], [8.282, 3.061, 20.603], [0.269, 5.058, 19.158], [0.555, 1.316, 24.675], [6.491, 7.442, 20.065], [2.998, 4.814, 24.614], [9.617, 1.315, 23.148], [10.451, 1.065, 19.284], [5.806, 8.319, 24.676], [5.48, 3.064, 22.858], [1.056, 10.467, 15.21], [9.449, 1.471, 20.971], [0.862, 9.826, 20.096], [2.399, 10.29, 16.913], [2.956, 6.567, 22.66], [4.128, 6.979, 14.382], [5.482, 6.567, 22.861], [4.365, 1.314, 23.148], [0.557, 4.818, 24.673], [1.027, 4.663, 17.476], [8.205, 10.066, 22.665], [6.953, 10.065, 24.248], [9.616, 4.816, 23.148], [8.248, 8.315, 24.621], [5.113, 8.203, 18.928], [0.557, 8.312, 24.674], [3.005, 6.351, 20.48], [10.377, 8.331, 19.132], [7.543, 4.562, 19.148], [3.912, 6.646, 18.822], [4.177, 1.194, 20.904], [4.235, 4.795, 21.063], [8.204, 6.565, 22.665], [0.232, 6.565, 22.854], [5.805, 4.815, 24.673], [6.676, 2.044, 20.318], [9.337, 4.871, 21.014], [4.369, 4.815, 23.144], [5.804, 1.315, 24.674], [2.951, 3.061, 22.661], [2.996, 1.317, 24.624], [1.783, 1.628, 19.917], [8.202, 3.069, 22.664], [1.804, 4.537, 20.315], [5.484, 10.066, 22.855], [2.481, 2.395, 14.508], [6.051, 9.757, 16.164], [9.169, 3.692, 16.159], [8.822, 4.357, 13.927], [1.204, 0.53, 13.336], [0.236, 1.241, 17.266], [2.784, 6.322, 10.354], [3.421, 9.89, 18.638], [7.913, 3.725, 17.529], [2.722, 4.398, 12.166], [0.575, 4.022, 14.011], [6.681, 8.284, 14.604], [1.543, 7.734, 14.869], [2.751, 1.766, 16.817], [1.418, 2.044, 12.262], [0.921, 3.073, 16.13], [2.636, 7.912, 12.383], [5.738, 7.738, 17.072], [4.029, 2.507, 15.492], [1.223, 6.915, 19.667], [5.852, 6.3, 15.495], [2.974, 8.31, 14.184], [9.619, 3.126, 18.923], [2.855, 10.208, 13.438], [4.26, 2.902, 18.816], [6.702, 4.544, 16.567]]}, "structure_after_r2SCAN": {"cell_angstrom": [10.5, 10.5, 30.0], "elements": "O O O Si O O Si Si O O O O O O Si O O Si Si O O O Si O O Si Si Si Si O O O Si Si O O O O O O O O O Si O Si O O O O O O Si Si Si O Si O Si O Si O O Si O Si Si O O O O O O O Hf O O O Hf O O O Hf O O O O Hf Hf Hf O Hf Hf Hf O Hf Hf O Hf O Hf Hf O O O Hf Hf O O O O O Hf O O O Hf O O O Hf Hf O Hf O Hf Hf O O O O O O O O O Hf O O O O O O O O Ho O Ho W O O O W O O O O O O Ho O O W O Ho W O O O O", "tags": "00101011101100111000011000001111010101111000110011001100011111110000110021212221121112122211212111211121221221111212221222212111111222112222121211111111111111111111111111", "positions_angstrom": [[1.993, 1.491, 8.919], [4.124, 2.274, 7.522], [9.508, 8.456, 15.128], [9.264, 4.665, 5.997], [0.635, 9.989, 12.081], [5.684, 2.677, 5.49], [4.974, 9.146, 9.367], [3.486, 4.941, 10.739], [8.14, 0.866, 10.216], [8.797, 4.752, 7.552], [8.778, 8.83, 10.09], [0.628, 5.535, 9.307], [2.145, 7.383, 7.982], [10.11, 0.345, 8.674], [8.429, 7.761, 14.173], [9.237, 6.247, 10.732], [3.409, 3.669, 9.728], [0.971, 0.713, 7.911], [4.201, 2.12, 5.916], [4.209, 0.537, 5.554], [8.827, 8.846, 6.007], [6.267, 2.082, 11.519], [8.74, 10.222, 9.251], [0.707, 1.694, 6.628], [6.186, 9.282, 5.986], [2.077, 8.446, 6.749], [9.853, 7.606, 6.317], [4.667, 9.713, 6.375], [6.882, 0.601, 11.192], [6.95, 7.071, 11.012], [8.319, 6.186, 14.56], [6.772, 5.016, 9.042], [0.854, 7.152, 8.946], [6.459, 2.885, 12.941], [7.365, 2.613, 7.621], [5.334, 2.227, 13.887], [4.688, 10.034, 7.963], [3.574, 8.956, 10.171], [5.03, 5.389, 10.842], [1.038, 8.131, 10.195], [10.002, 0.9, 13.995], [10.065, 7.369, 7.943], [2.804, 2.816, 5.343], [7.881, 3.848, 8.539], [5.894, 10.05, 10.415], [8.386, 0.794, 13.816], [1.689, 9.894, 7.354], [1.978, 3.761, 7.62], [6.763, 4.433, 13.088], [8.866, 7.974, 12.619], [3.549, 8.567, 6.074], [7.71, 10.076, 8.01], [1.347, 3.7, 12.517], [9.981, 4.915, 10.26], [2.926, 2.761, 8.489], [8.186, 3.61, 5.324], [1.425, 3.113, 6.234], [5.499, 7.581, 9.076], [8.47, 7.604, 11.112], [8.019, 0.235, 15.291], [6.076, 6.24, 9.927], [4.306, 4.152, 15.667], [7.537, 0.053, 12.615], [2.543, 7.891, 10.801], [9.304, 6.249, 5.581], [7.235, 2.443, 5.999], [7.643, 9.903, 6.4], [7.726, 0.898, 5.708], [8.956, 3.715, 9.767], [0.077, 4.278, 11.63], [0.268, 4.088, 5.664], [0.856, 7.983, 5.766], [8.323, 4.785, 24.35], [9.422, 8.123, 20.633], [1.778, 3.032, 23.974], [3.862, 9.419, 15.523], [8.32, 1.286, 24.346], [0.307, 10.033, 22.589], [9.693, 8.282, 22.876], [7.937, 2.351, 13.568], [7.361, 2.014, 17.501], [0.305, 3.034, 22.587], [10.008, 10.118, 16.04], [1.048, 9.037, 17.165], [9.388, 9.995, 18.051], [3.03, 10.04, 22.391], [3.914, 8.346, 20.604], [1.779, 10.033, 23.976], [1.779, 6.532, 23.97], [7.03, 6.532, 23.978], [5.249, 1.25, 16.355], [3.332, 3.056, 20.171], [4.445, 8.285, 22.873], [2.875, 10.177, 20.298], [3.073, 8.285, 24.342], [5.622, 1.295, 18.67], [8.26, 6.578, 20.26], [9.378, 6.568, 18.512], [7.026, 3.032, 23.975], [6.18, 9.904, 18.149], [8.37, 2.993, 20.34], [0.347, 5.07, 18.924], [0.63, 1.284, 24.402], [6.552, 7.301, 19.804], [3.073, 4.782, 24.341], [9.693, 1.283, 22.875], [10.566, 1.03, 19.015], [5.882, 8.287, 24.403], [5.555, 3.032, 22.585], [1.381, 10.244, 14.946], [9.579, 1.447, 20.704], [0.965, 9.787, 19.831], [2.52, 10.345, 16.766], [3.032, 6.534, 22.387], [4.414, 7.141, 14.05], [5.558, 6.535, 22.588], [4.44, 1.282, 22.875], [0.632, 4.786, 24.4], [1.128, 4.728, 17.248], [8.281, 10.033, 22.392], [7.028, 10.033, 23.975], [9.691, 4.783, 22.875], [8.323, 8.283, 24.348], [5.227, 8.103, 18.65], [0.632, 8.28, 24.401], [3.072, 6.326, 20.211], [10.448, 8.327, 18.825], [7.626, 4.46, 18.857], [3.93, 6.628, 18.535], [4.276, 1.156, 20.649], [4.311, 4.775, 20.791], [8.28, 6.533, 22.392], [0.308, 6.532, 22.581], [5.881, 4.783, 24.4], [6.805, 1.924, 20.066], [9.417, 4.835, 20.726], [4.444, 4.783, 22.871], [5.879, 1.282, 24.401], [3.026, 3.029, 22.388], [3.072, 1.285, 24.351], [1.908, 1.58, 19.638], [8.277, 3.037, 22.391], [1.897, 4.497, 20.023], [5.559, 10.034, 22.582], [2.685, 2.274, 14.308], [6.14, 9.662, 15.969], [9.359, 3.526, 15.947], [8.984, 4.329, 13.896], [1.446, 0.513, 13.159], [0.524, 1.197, 16.99], [2.842, 6.365, 10.316], [3.626, 9.93, 18.42], [8.035, 3.608, 17.28], [2.735, 4.436, 12.099], [0.71, 4.006, 13.968], [6.908, 8.233, 14.436], [1.892, 7.469, 14.976], [2.878, 1.854, 16.679], [1.387, 2.107, 12.147], [1.114, 3.116, 15.982], [2.461, 7.877, 12.385], [5.834, 7.611, 16.792], [4.179, 2.446, 15.37], [1.276, 6.899, 19.43], [6.053, 6.217, 15.167], [3.091, 8.294, 14.116], [9.72, 3.058, 18.634], [3.072, 10.22, 13.122], [4.436, 2.865, 18.596], [6.916, 4.442, 16.208]]}, "notes_on_the_results": {"known_limit": "Where our DFT code holds a lanthanide's 4f shell in the core, it uses pslibrary's PAW files with an added f projector. That projector was set by agreement with VASP, so a repeat in VASP isn't wholly independent. "}, "run_times": ["melt and quench of 2 cells with the learned potential PET-MAD, 64 runs (170 atoms): 2,266 to 6,085 s each on 4 vCPUs (AMD EPYC, Intel Xeon).", "r²SCAN relaxation in our DFT code, 127 runs (170 atoms): 151 to 2,371 s each on 16 vCPUs (AMD EPYC, Intel Xeon).", "HSE06 single point in our DFT code, 4 runs (170 atoms): 523 to 592 s each on 16 vCPUs (AMD EPYC)."]}